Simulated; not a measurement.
{"formula": "Fe2TaGa", "space_group": "Fm-3m", "property": "magnetic moments under pressure", "method": {"name": "r²SCAN, from cells of slightly less and more volume with the shape and atoms relaxed, at 0 K", "program": "dft", "known_error": "In our tests of r²SCAN on three strongly magnetic metals, the net moment's fall with pressure was within 12% of the measured one in two of them, but three times too small in YFe₂, and in 29 crystals whose d ln m/d ln V was 1 or more, another meta-GGA found no magnetic order in half, and typically differed by a factor of two in the rest."}, "notes": ["The values leave out spin–orbit coupling.", "The remaining notes are on the crystal's structure and ground state.", "r²SCAN puts the magnetic metals Cr, Fe and Co too low in energy beside many of their compounds, so one that has been made can seem unstable, most of all where that element is among its competing phases.", "r²SCAN can give a metal moments that are too large, or that the real one lacks, and can choose the wrong order."], "caution": "The crystal's structure or ground state is in some doubt; see the notes after the results.", "values": {"log_moment_slope_with_log_volume": 2.36, "hydrostatic_bulk_modulus_GPa": 160}, "structure": {"cell": {"a": 5.972}, "sites": [["Fe", "8c", 0.25, 0.25, 0.25], ["Ta", "4a", 0, 0, 0], ["Ga", "4b", 0.5, 0.5, 0.5]], "relaxed_in": "r²SCAN", "starting_structure": "a calculated one from the Open Quantum Materials Database"}, "ground_state": {"method": "r²SCAN", "program": "dft", "energy_above_hull_meV_per_atom": 56, "magnetic_order": "antiferromagnetic"}, "notes_on_the_results": {"notes": ["With 2% less and more volume (steps of 0.02 in ln V), and the shape and atoms relaxed, in the same magnetic order, the pressure changes by +3.28 and −3.10 GPa, which is a bulk modulus of 160 GPa.", "The integral of the spin density's size, which is 1.15 μB per atom, changes by −5.04% when squeezed and by +4.41% when stretched, so d ln m/d ln V is 2.36.", "The remaining notes are on the crystal's structure and ground state.", "In its magnetic order, a distortion strains the crystal by up to 1.1%, which is averaged out in the structure that is given."]}, "run_times": {"this_property": ["r²SCAN relaxation in a fixed cell, 7 runs (8 atoms, 768 k-points, spin-polarised, 1 step): 9 to 25 s each on 16 vCPUs, summing to 1.8 min."]}}